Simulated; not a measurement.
{"formula": "Y2MgAg", "space_group": "P4/mmm", "property": "relaxed structure and formation energy", "method": {"name": "r²SCAN", "program": "dft", "known_error": "On alloys and other crystals with few anions or none in our tests, it missed measured formation enthalpies by 0.05 eV per atom and volumes by 1.5% on average. Its competing phases and elements may have used any of our builds. Put on one zero, their energies agreed within 0.13 meV per atom in nine of ten, but about one magnetic run in fifty ended in another state."}, "notes": ["A learned potential took the relaxation's first steps, and DFT finished it. No distortion of lower symmetry was looked for, except any that an order of spins or orbitals brings, so the crystal may be unstable against one.", "The hull is built from a list of measured and predicted phases of these elements, in the same method. Most of those were relaxed by a learned potential and then loosely by DFT, which in a few left the potential's cell as it was.", "In our tests the cohesive energies of 22 transition metals missed by 0.4 eV per atom on average, and a compound carries its elements' errors in proportion.", "The states at the Fermi level are averaged over about 0.1 eV.", "The formation energy is relative to hcp Y (ferromagnetic in r²SCAN, unlike the real metal; the moments lower that metal by about 40 meV per Y atom), hcp Mg and fcc Ag."], "structure": {"cell": {"a": 5.215, "c": 3.744}, "sites": [["Y", "2e", 0, 0.5, 0.5], ["Mg", "1a", 0, 0, 0], ["Ag", "1c", 0.5, 0.5, 0]], "relaxed_in": "r²SCAN", "before_relaxation": {"source": "a calculated one from the Alexandria database", "space_group": "P4/mmm", "cell": {"a": 5.205, "c": 3.779}, "sites": [["Y", "2e", 0, 0.5, 0.5], ["Mg", "1a", 0, 0, 0], ["Ag", "1c", 0.5, 0.5, 0]]}}, "values": {"formation_energy_eV_per_atom": -0.183, "energy_above_hull_meV_per_atom": 35, "cohesive_energy_eV_per_atom": 3.39, "band_gap_eV": 0.0, "states_at_fermi_level_per_eV_per_atom": 0.56, "unenhanced_sommerfeld_coefficient_mJ_per_K2_per_mol_of_atoms": 1.31, "density_g_per_cm3": 5.06, "volume_Å3_per_atom": 25.46, "magnetic_order": "none", "dimensions_of_bonding": 3, "is_polar": false, "nearest_neighbours_Å": {"Y–Ag": 3.21, "Y–Mg": 3.21}, "neighbours": {"Y": "4 Mg at 3.21 Å, 4 Ag at 3.21 Å and 6 Y (4 at 3.69 and 2 at 3.74 Å)", "Mg": "8 Y at 3.21 Å and 4 Ag at 3.69 Å", "Ag": "8 Y at 3.21 Å, 4 Mg at 3.69 Å and 2 Ag at 3.74 Å"}, "shortest_distances_of_other_pairs_Å": {"Mg–Mg": 3.74}, "lowest_mixture_of_other_formulas": [{"formula": "YAg", "space_group": "Pm-3m", "share_of_atoms": 0.5, "formation_energy_eV_per_atom": -0.323, "structure_is_from": "the Materials Project"}, {"formula": "YMg", "space_group": "Pm-3m", "share_of_atoms": 0.5, "formation_energy_eV_per_atom": -0.112, "structure_is_from": "the Materials Project"}], "energy_above_that_mixture_meV_per_atom": 35}, "notes_on_the_results": {"notes": ["Another structure of this formula, one from Alexandria in space group P4/mmm too but with its atoms arranged differently, lies 21 meV per atom below the crystal. That structure has a formation energy of −0.204 eV per atom and 25.6 Å³ per atom, and is listed with 4 atoms in its primitive cell. On its own mesh of k-points, that structure's gap is zero in r²SCAN.", "No lower state came from starting with parallel or opposed spins."]}, "run_times": {"relaxation_and_ground_state": ["The learned potential PET-MAD, first guess at the structure, which DFT may not use (4 atoms): 12 s on 4 vCPUs (AMD EPYC).", "r²SCAN single point, 12 runs: from 5 s (4 atoms, 90 k-points, spin-polarised) to 20 s (8 atoms, 160 k-points, spin-polarised, light settings) on 4 vCPUs (Intel Xeon), summing to 2.1 min.", "r²SCAN relaxation (4 atoms, 350 k-points, 4 steps): 9 s on 4 vCPUs (Intel Xeon).", "r²SCAN relaxation (4 atoms, 1,944 k-points, 5 steps): 12 s on 16 vCPUs (Intel Xeon).", "r²SCAN single point with band energies (4 atoms, 432 k-points, bands at 213 k-points): 14 s on 4 vCPUs (Intel Xeon).", "Together these used 14 vCPU-minutes."]}}